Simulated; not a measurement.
{"formula": "Tl2U3TiO12", "space_group": "R-3m", "property": "refractive index and optical absorption", "method": {"name": "r²SCAN by independent particles, moved to HSE06's gap, without excitons, local fields, phonons or spin–orbit coupling", "program": "dft", "known_error": "In our tests on 54 crystals with direct gaps over 1.2 eV, it missed the refractive index measured below the gap by 3% on average, while Abbe numbers were about a quarter too high, and absorption near the edge was often only half the measured."}, "notes": ["With an empty 5f shell, the real absorption can begin far under HSE06's gap. UO₃'s begins about 1 eV under it (Wei et al., Chem. Sci. 16, 6744, 2025), and uranyl salts absorb from 2.5 eV (Skrodzki et al., Sci. Rep. 8, 11629, 2018), though our HSE06 gives UO₂F₂ a gap of 5.0 eV. If p, d or f levels of Tl and uranium form a band edge, spin–orbit coupling mixes them, which can brighten a weak or forbidden transition, though not one that parity forbids, and can shrink the spread between polarisations. r²SCAN misplaces the f levels of uranium, so the transitions from or to them are unreliable.", "The onsets share the error of HSE06's gap. In our three tests on gaps that end in an empty f level, HSE06 without spin–orbit coupling lay 0 to 1.1 eV above the measured optical gap.", "Coordinates of k are in the reciprocal axes of the conventional cell.", "The remaining notes are on the crystal's structure and ground state.", "Where empty 5f levels set the gap, that in r²SCAN can be far narrower than a hybrid functional's, and we haven't tested it against measurement.", "With spin–orbit coupling a gap in r²SCAN is usually too narrow, so it needn't be nearer the real one than the gap without."], "caution": "Some of these results are doubtful; see the notes after them.", "structure": {"cell": {"a": 7.885, "c": 17.843}, "sites": [["Tl", "6c", 0, 0, 0.3394], ["U", "9d", 0.5, 0, 0.5], ["Ti", "3a", 0, 0, 0], ["O", "18h", 0.1184, 0.8816, 0.9387], ["O", "18h", 0.1232, 0.8768, 0.1985]], "relaxed_in": "r²SCAN", "starting_structure": "a calculated one from the Alexandria database"}, "values": {"refractive_index_at_long_wavelengths": 2.11, "electronic_permittivity": 4.44, "refractive_index_at_589_nm": 2.18, "refractive_index_at_589_nm_by_polarisation": {"across c": 2.17, "along c": 2.2}, "birefringence_at_long_wavelengths": 0.039, "birefringence_at_589_nm": 0.033, "abbe_number": 20, "onset_of_direct_absorption_at_1_per_μm_eV": 4.1, "onset_above_band_gap_eV": 0.59, "onset_of_direct_absorption_at_10_per_μm_eV": 4.3, "direct_absorption_at_589_nm_per_μm": 0, "efficiency_of_an_ideal_solar_cell_0.5_μm_thick_by_direct_absorption_percent": 0.1}, "ground_state": {"method": "r²SCAN", "program": "dft", "energy_above_hull_meV_per_atom": 62, "magnetic_order": "none"}, "notes_on_the_results": {"notes": ["Every transition is moved up by 1.60 eV, which makes the least direct gap 3.66 eV, as in HSE06. The band gap in HSE06 is 3.51 eV, and without phonons nothing is absorbed between the two.", "The transition across r²SCAN's least direct gap, at a point near k = (0.29, 0, 0.01), is forbidden or nearly so: its Kane energy 2|p|²/m is under 0.01 eV. No transition at that point up to 3.0 eV higher has a mean Kane energy of 1 eV.", "Direct absorption that is under 1 per μm, but can still matter in a thick piece, begins at the least direct gap of 3.66 eV.", "Some polarisation reaches 1 per μm at 4.02 eV, and at 4.20 eV all of them do, a spread of 0.18 eV. By axis, it is first reached at 4.02 eV across c and 4.20 eV along c.", "Up to 11 eV, the mean ε₂, smoothed by 0.1 eV, has peaks of 5.0 at 4.9 eV, 5.7 at 7.8 eV, 5.8 at 8.4 eV and 3.1 at 10.6 eV.", "Spin–orbit coupling, which is left out, narrows the least direct gap by 0.53 eV, and may move the onsets by as much. A solar cell's efficiency could be far from this one."]}, "run_times": {"this_property": ["HSE06 single point with band energies (18 atoms, 3×3×3 k-mesh, bands at 4 k-points): 3.7 min on 16 vCPUs (Intel Xeon).", "r²SCAN single point with independent-particle optics (18 atoms, 4×4×4 k-mesh, 181 bands, k·p interpolation between the k-points): 2.1 min on 4 vCPUs (Intel Xeon).", "r²SCAN single point with independent-particle optics (18 atoms, 4×4×4 k-mesh, 1 k-point for the optics, 69 empty bands): 42 s on 4 vCPUs (Intel Xeon).", "Together these used 71 vCPU-minutes."]}}